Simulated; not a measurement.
{"formula": "Ba4Ti3O10", "space_group": "Fmm2", "property": "point defect", "of": {"defect": "N on O's site", "site": ["O", "8d", 0.244, 0, 0.2691]}, "method": {"name": "r²SCAN supercell at one k-point, searched from several starting structures in PBEsol, relaxed in VASP, given its energies by single points in our DFT code, corrected for its size, and set against HSE06's band edges", "program": "VASP 6.6.1 for the supercells' structures, with our DFT code for their energies, our DFT code for the band edges and the permittivity, and pydefect 0.10.1 for the correction", "known_error": "Twenty-four acceptors' levels were 0.26 eV from measured ones on average, and mostly too deep; formation energies were 0.5 eV off for Schottky and Frenkel pairs, nearly all in halides, and a like calculation of neutral oxygen vacancies was 0.8 eV off. All those tests but the oxygen vacancies' had VASP's energies for the supercells, and not our DFT code's. The cells weren't relaxed again in our DFT code, which would usually change the energies only slightly. A capture's relaxation and emission peak are more sensitive to that."}, "notes": ["N₂ and O₂ are taken as no richer than at 1000 K and 1 bar, and all else is at 0 K.", "The remaining notes are on the crystal's structure and ground state.", "The gap in r²SCAN is typically 20 to 30% too narrow, by our tests."], "values": {"host_band_gap_eV": 3.84, "stable_charges": [1, 0, -1], "transition_levels": [{"charges": "+1/0", "above_valence_band_eV": null, "below_conduction_band_eV": null}, {"charges": "0/-1", "above_valence_band_eV": 1.77, "below_conduction_band_eV": 2.07}], "formation_energy_with_fermi_level_at_valence_band_top_eV": {"+1": null, "0": 2.14, "-1": 3.91}, "formation_energy_with_fermi_level_in_mid_gap_eV": 1.99, "growth_for_these_energies": {"favours_the_defect": "most", "chemical_potentials_from_elements_at_0_K_eV": {"N": -1.03, "O": -4.11}, "in_equilibrium_with": ["N₂ gas at 1000 K and 1 bar", "solid Ba₂TiO₄ from the Materials Project", "solid BaTiO₃ from the Materials Project", "solid TiN from the Materials Project"]}, "unpaired_electrons": {"+1": null, "0": 1, "-1": 0}, "capture_of_a_carrier": {"charge_before": 0, "captures": "electron", "zero_phonon_line_eV": 2.07, "relaxation_energy_eV": null, "mean_phonon_energy_meV": null, "huang_rhys_factor": null, "classical_barrier_to_nonradiative_capture_eV": null, "emission_peak_if_radiative_eV": null, "emission_width_at_300_K_eV": null}}, "structure": {"cell": {"a": 5.701, "b": 29.168, "c": 5.722}, "sites": [["Ba", "8c", 0, 0.0677, 0], ["Ba", "8c", 0, 0.2016, 0.0016], ["Ti", "4a", 0, 0, 0.4855], ["Ti", "8c", 0, 0.1374, 0.4879], ["O", "8c", 0, 0.068, 0.5158], ["O", "8c", 0, 0.2036, 0.5152], ["O", "8d", 0.244, 0, 0.2691], ["O", "16e", 0.2446, 0.1369, 0.2669]], "relaxed_in": "r²SCAN", "starting_structure": "a calculated one from the Materials Project"}, "ground_state": {"method": "r²SCAN", "program": "our DFT code", "energy_above_hull_meV_per_atom": 3, "magnetic_order": "none"}, "notes_on_the_results": {"notes": ["Charges from +1 to −1 were calculated, in a supercell of 85 atoms whose images lie 9.0 Å apart. There, at one mean-value k-point, away from Γ, VASP relaxed 13 defect structures with PBEsol, and then, with r²SCAN, the best at each charge that the defect held. A relaxation stops, often at its first step in the second functional, once it is predicted to gain under 4 meV more in the first or 8 meV in the second, and that gain is counted. One that runs out of steps may have up to 50 meV left. The size correction (after Kumagai and Oba) uses a static permittivity of 29 to 44 by axis. Of three sites it is on the one that is lowest at a charge of −1, by 0.05 and 0.05 eV in PBEsol. Its other charges were started only there, and on another site its levels may differ. Of the four sites that O has, only three were calculated.", "Aligned by the mean electrostatic potential, HSE06's valence-band top lies 0.72 eV below r²SCAN's, and its conduction-band bottom 0.43 eV above r²SCAN's, whose gap is 2.69 eV with the supercell's settings. Unless it is said below, a deep level stays put while those edges move, so its depth changes by that edge's shift.", "The formation energies and levels are from single points in our DFT code with r²SCAN, at the same k-point, on the structures that VASP relaxed: the perfect cell's and the defect's at charges of +1, 0 and −1. The elements' energies are our DFT code's too, as the chemical potentials are. The structures, the spins, the orbitals that decide which states count and the relaxation that follows a capture are VASP's. So are r²SCAN's own gap and band edges above, and the energy by which the perfect crystal traps a carrier, which therefore compares only roughly with the energies here.", "At a charge of −1, it has 2 Ti at 1.84 to 1.97 Å, where O had 2 Ti at 1.86 to 2.18 Å. At a charge of 0, with one unpaired electron and 62% of the atoms' spin on one N, it has 2 Ti at 1.98 to 2.10 Å and 4 Ba at 2.82 to 2.89 Å, where O had 2 Ti at 1.86 to 2.18 Å and 4 Ba at 2.79 to 2.86 Å. At a charge of +1, with two unpaired electrons and 66% of the atoms' spin on one N, it has 2 Ti at 2.14 to 2.19 Å and 4 Ba at 2.84 to 2.91 Å, where O had 2 Ti at 1.86 to 2.18 Å and 4 Ba at 2.79 to 2.86 Å.", "These energies put the crystal 3 meV per atom above its competing phases of other formulas, which is within the functional's error, so it is taken as level with them, which narrows the chemical potentials' range or fixes them.", "At a charge of 0 the defect can capture an electron from the conduction-band bottom, which frees 2.07 eV. The energy that the atoms then give to phonons is too sensitive to the small forces that were left on the initial structure, so it isn't given, and nor is what follows from it. Any error in HSE06's gap passes into these energies. The electron is taken from its band's edge, though by this method it first traps itself in this crystal, by 0.37 eV, which would lower the zero-phonon line by as much.", "The charge 0 came out stable by no more than this method's error, so it may not be stable at all. Each charge's spin was chosen at a k-point that splits degenerate levels, and in PBEsol unless another came close there, so a higher one may be the true one. Only the nearest neighbours are listed, so longer bonds may be left out. In such a compound of Ti, HSE06's gap may be too wide as well as too narrow, and the levels' depths err with it. The edges' error also passes into the formation energies of charged states, and of those with a shallow or localised carrier.", "With two or more holes, this defect may have a lower structure than the search found, since the atoms around it can then bond or move in more ways than were tried. So the values that this is likeliest to change aren't given, and the others are for the structures that were found."]}, "run_times": {"this_property": ["Our DFT code, r²SCAN single point, 5 runs: from 17 s (17 atoms, 40 k-points) to 1.7 min (85 atoms, 1 k-point, spin-polarised, charged cell) on 4 vCPUs, summing to 5.2 min.", "Our DFT code, HSE06 single point with band energies (17 atoms, 49 k-points, bands at 4 k-points): 2.2 min on 16 vCPUs (AMD EPYC).", "Our DFT code, r²SCAN single point with band energies (17 atoms, 81 k-points, bands at 4 k-points): 24 s on 4 vCPUs (AMD EPYC).", "Our DFT code, r²SCAN DFPT Γ-point phonons, permittivity and Born charges with their ground state (17 atoms, 60 k-points, further k-points of its own for the field's response): 45 s on 16 vCPUs (AMD EPYC).", "pydefect, finite-size charge corrections, 14 runs: 2 to 3 s each on 4 vCPUs (AMD EPYC), summing to 37 s.", "Its runs, timed or not, include those on the perfect crystal, and any on an element, but not those behind its hull of competing phases."]}}